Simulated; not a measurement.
{"formula": "CsAgYBr5", "space_group": "C2/c", "property": "Bader charges", "method": {"name": "r²SCAN+rVV10, with Bader's analysis of the density", "program": "our DFT code", "known_error": "In our tests on over 100 crystals, our DFT code's and VASP's mean charges of an element differed by 0.01 e in the median, and by about 0.3 e at most, in perchlorates, where our DFT code's match a calculation with all the electrons."}, "notes": ["Sites are numbered by element in the order of the structure's list, and are given only where an element's atoms differ by 0.05 e or more.", "A Bader charge is not an oxidation state: in a salt it's usually smaller, and in an alloy it also counts how the atoms share the space.", "Our own script averages the atoms' charges, and gives any maximum of the density on a bond between two like atoms of a non-metal or metalloid to those atoms.", "The remaining notes are on the crystal's structure and ground state.", "r²SCAN+rVV10 puts Cu's and Ag's filled d levels too high, so such a compound's gap is typically 1 to 2 eV too narrow, and can close."], "structure": {"cell": {"a": 9.064, "b": 12.689, "c": 10.452, "beta": 107.49}, "sites": [["Cs", "4e", 0, 0.3564, 0.25], ["Ag", "4e", 0, 0.6757, 0.25], ["Y", "4a", 0, 0, 0], ["Br", "4e", 0, 0.0757, 0.25], ["Br", "8f", 0.1078, 0.1993, 0.591], ["Br", "8f", 0.196, 0.4294, 0.9589]], "relaxed_in": "r²SCAN+rVV10", "starting_structure": "a calculated one from the Alexandria database"}, "values": {"mean_charges_e": {"Cs": 0.86, "Ag": 0.51, "Y": 2.09, "Br": -0.69}, "charges_of_unlike_sites_e": {"Br1": -0.73, "Br2": -0.68, "Br3": -0.68}, "mean_basin_volumes_Å3": {"Cs": 39.0, "Ag": 25.4, "Y": 14.8, "Br": 40.8}}, "ground_state": {"method": "r²SCAN+rVV10", "program": "our DFT code", "energy_above_hull_meV_per_atom": 56, "magnetic_order": "none"}, "run_times": {"this_property": ["Our DFT code, r²SCAN+rVV10 single point with Bader charges (16 atoms, 84 k-points): 23 s on 16 vCPUs (Intel Xeon)."]}}